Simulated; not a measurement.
{"formula": "Ca2Rh2Ga3Sn", "space_group": "Cm", "property": "relaxed structure and formation energy", "method": {"name": "r²SCAN", "program": "dft", "known_error": "On alloys and other crystals with few anions or none in our tests, it missed measured formation enthalpies by 0.05 eV per atom and volumes by 1.5% on average. Its competing phases and elements may have used any of our builds. Put on one zero, their energies agreed within 0.13 meV per atom in nine of ten, but about one magnetic run in fifty ended in another state."}, "notes": ["A learned potential took the relaxation's first steps, and DFT finished it. No distortion of lower symmetry was looked for, except any that an order of spins or orbitals brings, so the crystal may be unstable against one.", "The values with spin–orbit coupling rest on a further run, with no atom moved. All the others leave it out.", "The hull is built from a list of measured and predicted phases of these elements, in the same method. Most of those were relaxed by a learned potential and then loosely by DFT, which in a few left the potential's cell as it was.", "In our tests the cohesive energies of 22 transition metals missed by 0.4 eV per atom on average, and a compound carries its elements' errors in proportion.", "The states at the Fermi level are averaged over about 0.1 eV.", "A label such as Ca1 counts that element's sites, in the structure's order.", "The formation energy is relative to fcc Ca, fcc Rh, α-Ga and grey Sn.", "Our list of phases has no other structure of this formula, so none was compared.", "r²SCAN puts grey tin, the reference for Sn, about 0.1 eV per atom too far below white tin, the metal (against the real difference in Mehl et al., arXiv:2010.07168). So a metal's formation energy can be about 0.1 eV too high for each Sn atom, as our fit to measured intermetallics also finds, with a wide scatter. That changes its energy above the hull only where elemental Sn is a competing phase."], "values": {"formation_energy_eV_per_atom": -0.688, "energy_above_hull_meV_per_atom": 41, "cohesive_energy_eV_per_atom": 4.04, "band_gap_eV": 0.0, "states_at_fermi_level_per_eV_per_atom": 0.46, "unenhanced_sommerfeld_coefficient_mJ_per_K2_per_mol_of_atoms": 1.09, "density_g_per_cm3": 6.44, "volume_Å3_per_atom": 19.78, "magnetic_order": "none", "formation_energy_with_spin_orbit_eV_per_atom": -0.687, "band_gap_with_spin_orbit_eV": 0.0, "states_at_fermi_level_with_spin_orbit_per_eV_per_atom": 0.46, "dimensions_of_bonding": 3, "is_polar": true, "nearest_neighbours_Å": {"Rh–Ga": 2.54, "Rh–Sn": 2.67, "Ca–Rh": 2.85}, "neighbours": {"Ca1": "3 Rh (1 at 2.85 and 2 at 3.19 Å), 8 Ga at 3.10 to 3.47 Å, 2 Sn at 3.21 Å and 1 Ca at 3.68 Å", "Ca2": "3 Rh (1 at 2.96 and 2 at 3.11 Å), 7 Ga at 3.16 to 3.46 Å, 3 Sn at 3.38 Å and 1 Ca at 3.68 Å", "Rh1": "5 Ga (1 at 2.54, 2 at 2.56 and 2 at 2.60 Å), 1 Sn at 2.67 Å and 3 Ca (1 at 2.85 and 2 at 3.19 Å)", "Rh2": "4 Ga (1 at 2.54, 2 at 2.57 and 1 at 2.62 Å), 2 Sn at 2.70 Å and 3 Ca (1 at 2.96 and 2 at 3.11 Å)", "Ga1": "3 Rh (1 at 2.54 and 2 at 2.57 Å), 1 Sn at 2.85 Å, 2 Ga at 2.99 Å and 5 Ca (2 at 3.10, 1 at 3.18 and 2 at 3.46 Å) [1 more Ga at 3.38 Å]", "Ga2": "3 Rh (1 at 2.54 and 2 at 2.56 Å), 3 Ga (1 at 2.75 and 2 at 2.99 Å) and 5 Ca (2 at 3.16, 1 at 3.21 and 2 at 3.35 Å)", "Ga3": "3 Rh (2 at 2.60 and 1 at 2.62 Å), 1 Ga at 2.75 Å, 3 Sn (2 at 3.07 and 1 at 3.24 Å) and 5 Ca (2 at 3.22, 1 at 3.30 and 2 at 3.47 Å)", "Sn": "3 Rh (1 at 2.67 and 2 at 2.70 Å), 4 Ga (1 at 2.85, 2 at 3.07 and 1 at 3.24 Å) and 5 Ca (2 at 3.21 and 3 at 3.38 Å)"}, "lowest_mixture_of_other_formulas": [{"formula": "CaRh2Ga3", "space_group": "P6/mmm", "share_of_atoms": 0.75, "formation_energy_eV_per_atom": -0.723, "structure_is_by_analogy": true}, {"formula": "CaSn", "space_group": "Cmcm", "share_of_atoms": 0.25, "formation_energy_eV_per_atom": -0.75, "structure_is_from": "the Materials Project"}], "energy_above_that_mixture_meV_per_atom": 41}, "structure": {"cell": {"a": 10.474, "b": 4.225, "c": 7.151, "beta": 90.23}, "sites": [["Ca", "2a", 0, 0, 0], ["Ca", "2a", 0.1297, 0, 0.5221], ["Rh", "2a", 0.2725, 0, 0.0119], ["Rh", "2a", 0.8475, 0, 0.5263], ["Ga", "2a", 0.4035, 0, 0.7143], ["Ga", "2a", 0.7172, 0, 0.8257], ["Ga", "2a", 0.7204, 0, 0.2098], ["Sn", "2a", 0.4203, 0, 0.3171]], "relaxed_in": "r²SCAN", "before_relaxation": {"source": "a calculated one from the Open Quantum Materials Database", "space_group": "Cm", "cell": {"a": 10.365, "b": 4.299, "c": 7.14, "beta": 90.31}, "sites": [["Ca", "2a", 0, 0, 0], ["Ca", "2a", 0.1414, 0, 0.5244], ["Rh", "2a", 0.2769, 0, 0.0104], ["Rh", "2a", 0.8566, 0, 0.5285], ["Ga", "2a", 0.4203, 0, 0.715], ["Ga", "2a", 0.7139, 0, 0.8261], ["Ga", "2a", 0.7217, 0, 0.211], ["Sn", "2a", 0.4308, 0, 0.3175]]}}, "notes_on_the_results": {"notes": ["No lower state came from starting with parallel or opposed spins."]}, "run_times": {"relaxation_and_ground_state": ["The learned potential PET-MAD, first guess at the structure, which DFT may not use (8 atoms): 14 s on 4 vCPUs (Intel Xeon).", "r²SCAN single point, 8 runs (8 atoms): from 17 s (225 k-points, light settings) to 32 s (225 k-points, spin-polarised, light settings) on 4 vCPUs (AMD EPYC), summing to 3.0 min.", "r²SCAN single point, 5 runs: from 14 s (8 atoms, 576 k-points) to 26 s (16 atoms, 120 k-points, spin-polarised, light settings) on 16 vCPUs (AMD EPYC), summing to 1.7 min.", "r²SCAN relaxation, 2 runs (8 atoms): 19 s (240 k-points, 6 steps) and 24 s (576 k-points, 4 steps) on 16 vCPUs (AMD EPYC).", "r²SCAN single point with band energies (8 atoms, 288 k-points, bands at 377 k-points): 24 s on 16 vCPUs (AMD EPYC).", "r²SCAN single point with density of states (8 atoms, 108 k-points, 864-point k-mesh for the density of states): 14 s on 16 vCPUs (AMD EPYC).", "r²SCAN+SOC single point with density of states (8 atoms, 108 k-points, 864-point k-mesh for the density of states): 52 s on 16 vCPUs (AMD EPYC).", "Together these used 75 vCPU-minutes."]}}